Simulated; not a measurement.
{"formula": "Cs2S2", "space_group": "Immm", "property": "Seebeck coefficient against doping and temperature", "of": {"carriers": "electrons"}, "method": {"name": "Boltzmann equation at a constant relaxation time, on r²SCAN's bands with spin–orbit coupling and without rVV10", "program": "The DFT code and BoltzTraP2 26.3.1", "known_error": "In our only tests with gaps over 1 eV in r²SCAN, on three oxides and TiCoSb, whose gaps reach 2.2 eV, it fell short of all 14 measured coefficients, typically by a third."}, "notes": ["BoltzTraP2 interpolated the bands from 156 k-points that symmetry leaves distinct, and misses further points near the edges by about 1 meV.", "Each mass is that of one parabolic band with as many electrons and the same conductivity or Seebeck coefficient.", "The values without an axis are for grains of all orientations side by side.", "While one sign of carrier conducts, the coefficient depends on how the relaxation time changes with energy, and not on its length. The second set of values has scattering in proportion to the density of states, which in doped crystals missed measurements by more, nearly always falling short, and sometimes had the wrong sign.", "The highest power factor is sought among the dopings of 10¹⁷ to 10²¹ per cm³ that give the coefficient the carriers' own sign, and leave the Fermi level within 0.5 eV of the gap.", "Doping only moves the Fermi level in the static crystal's bands, which is crude at 10²¹ per cm³. Phonon drag and polarons are left out, and whether the crystal can be so doped or so heated isn't calculated.", "The remaining notes are on the crystal's structure and ground state.", "A real form can lie above another if it is made at high pressure or temperature. DFT can also misrank two forms, as r²SCAN puts rutile above anatase, and hcp Co above bcc.", "The gap in r²SCAN+rVV10 is typically 20 to 30% too narrow, by our tests."], "caution": "The crystal's structure or ground state is in some doubt; see the notes after the results.", "structure": {"cell": {"a": 5.091, "b": 7.387, "c": 8.821}, "sites": [["Cs", "4i", 0, 0, 0.2615], ["S", "4g", 0, 0.3571, 0]], "relaxed_in": "r²SCAN+rVV10", "starting_structure": "a measured one from the Crystallography Open Database"}, "values": {"net_doping_per_cm3": [1e+18, 1e+19, 1e+20, 1e+21], "seebeck_coefficient_microvolt_per_K": {"300 K": [-507, -311, -135, -36], "600 K": [-600, -403, -213, -72], "900 K": [-657, -459, -265, -102]}, "seebeck_coefficient_with_scattering_by_density_of_states_microvolt_per_K": {"300 K": [-453, -259, -93, -1], "600 K": [-542, -345, -157, -19], "900 K": [-593, -395, -202, -42]}, "seebeck_coefficient_by_axis_microvolt_per_K": {"a": {"300 K": [-505, -309, -132, -34], "600 K": [-596, -399, -209, -65], "900 K": [-649, -451, -257, -90]}, "b": {"300 K": [-512, -316, -140, -48], "600 K": [-613, -415, -227, -91], "900 K": [-677, -479, -287, -127]}, "c": {"300 K": [-504, -308, -130, -16], "600 K": [-588, -390, -199, -35], "900 K": [-632, -433, -238, -56]}}, "conductivity_over_relaxation_time_1e18_per_ohm_m_s": {"300 K": [0.039, 0.38, 3.7, 28], "600 K": [0.035, 0.35, 3.4, 26], "900 K": [0.031, 0.31, 3.0, 24]}, "conductivity_over_relaxation_time_by_axis_1e18_per_ohm_m_s": {"a": {"300 K": [0.035, 0.35, 3.3, 23], "600 K": [0.031, 0.31, 3.0, 22], "900 K": [0.027, 0.27, 2.6, 19]}, "b": {"300 K": [0.044, 0.44, 4.3, 40], "600 K": [0.043, 0.43, 4.2, 39], "900 K": [0.041, 0.41, 4.1, 38]}, "c": {"300 K": [0.036, 0.36, 3.4, 20], "600 K": [0.032, 0.31, 3.0, 17], "900 K": [0.026, 0.26, 2.4, 15]}}, "fermi_level_above_the_conduction_band_bottom_eV": {"300 K": [-0.09, -0.03, 0.06, 0.27], "600 K": [-0.23, -0.11, 0.02, 0.25], "900 K": [-0.4, -0.23, -0.03, 0.23]}, "conductivity_mass_in_electron_masses": {"300 K": [0.73, 0.73, 0.76, 1.0], "600 K": [0.8, 0.8, 0.83, 1.1], "900 K": [0.9, 0.9, 0.93, 1.2]}, "seebeck_mass_in_electron_masses": {"300 K": [1.1, 1.1, 1.1, 1.2], "600 K": [1.1, 1.1, 1.2, 1.2], "900 K": [1.2, 1.2, 1.2, 1.2]}, "highest_power_factor_over_relaxation_time_1e10_W_per_m_K2_s": {"300 K": 6.7, "600 K": 18, "900 K": 28}, "doping_at_that_power_factor_per_cm3": {"300 K": 1e+20, "600 K": 3e+20, "900 K": 4e+20}, "seebeck_coefficient_at_that_power_factor_microvolt_per_K": {"300 K": -137, "600 K": -144, "900 K": -155}, "gap_of_these_bands_eV": 2.02}, "ground_state": {"method": "r²SCAN+rVV10", "program": "dft", "energy_above_hull_meV_per_atom": 12, "magnetic_order": "none"}, "notes_on_the_results": {"notes": ["The bands have a gap of 2.02 eV, against a gap of 2.02 eV without spin–orbit coupling. Without spin–orbit coupling the ground state has a narrower gap, of 1.91 eV, but these bands' own was kept.", "Within 0.3 eV of their bottom, the conduction bands have minima at a point near k = (0, 0.43, 0) (2 valleys). Here k is in the reciprocal axes of the conventional cell. Valleys with a barrier of under 15 meV between them count as one.", "The remaining notes are on the crystal's structure and ground state.", "Its volume ends 6% smaller and its cell's c ends 8% shorter than in the measured structure from which it began, which is beyond the usual error.", "The crystal lies 12 meV per atom above another structure of this formula, one built by analogy with a form of CsTe, in space group Pbam."]}, "run_times": {"this_property": ["r²SCAN single point, 2 runs (4 atoms): 7 s (72 k-points) and 7 s (288 k-points) on 4 vCPUs (AMD EPYC).", "r²SCAN single point with band energies, 3 runs (4 atoms, 72 k-points): from 5 s (bands at 7 k-points) to 9 s (bands at 77 k-points) on 4 vCPUs (AMD EPYC), summing to 22 s.", "r²SCAN+SOC single point with band energies, 2 runs (4 atoms, 72 k-points): 6 s (bands at 54 k-points) and 9 s (bands at 115 k-points) on 16 vCPUs.", "r²SCAN+SOC single point with band energies (4 atoms, 72 k-points, bands at 23 k-points): 53 s on 4 vCPUs (Intel Xeon).", "BoltzTraP2, band interpolation and Boltzmann transport (4 atoms, 4 bands, 156 irreducible k-points): 4 s on 4 vCPUs (AMD EPYC).", "BoltzTraP2, band interpolation and search for valleys (4 atoms, 4 bands, 156 irreducible k-points): 2 s on 4 vCPUs (AMD EPYC).", "Together these used 10 vCPU-minutes."]}}